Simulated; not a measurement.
{"formula": "Ca2MgPt3Al4", "space_group": "P-4m2", "property": "optical response and colour of a metal", "method": {"name": "r²SCAN", "program": "dft", "known_error": "In our tests on 21 metals, its reflectance near 633 nm missed the measured one by 4 percentage points in the median, but by 19 to 28 in copper, TiN and AuAl₂, and in an earlier test by 38 in VN."}, "notes": ["The spectrum is that of independent particles, without local fields or spin–orbit coupling. The free electrons' damping isn't calculated, but taken as 0.1 eV. The transitions between bands are smeared by 0.1 eV, and their lifetimes, which would smooth peaks and dips, are left out.", "A reflectance is a flat surface's at normal incidence, and the colour is that of its mirror reflection in daylight. They and ε are means over polarisations. The film is free-standing and has that mean ε, and the sunlight is AM1.5G. The sphere is far smaller than the wavelength, and a value for a range is a mean over photon energy.", "The lowest plasmon is taken as the first energy at which ε₁ rises through zero with an ε₂ under 2, or under 5 if that zero is sharp. The strongest peak of energy loss can lie far higher. Over 8 eV ε₁ often grazes zero, so the plasmon can be many eV wide, and another zero could have counted. Its energy hasn't been tested against measurement."], "values": {"unscreened_plasma_energy_of_free_electrons_eV": 5.02, "least_unscreened_plasma_energy_over_polarisations_eV": 3.28, "polarisation_of_plasmon_and_onset": "across c", "lowest_plasmon_eV": 14.13, "interband_onset_eV": null, "reflectance_percent": {"450 nm": 57, "550 nm": 70, "633 nm": 75, "650 nm": 75}, "permittivity_at_633_nm": {"ε1": -15, "ε2": 12}, "interband_ε2": {"0.5 eV": 94, "0.75 eV": 47, "1 eV": 38, "1.25 eV": 31, "1.5 eV": 21, "2 eV": 11, "3 eV": 4.6, "5 eV": 5.6}, "plasmonic_quality_−ε1/ε2_at_633_nm": 1.3, "colour_CIELAB": {"L*": 87, "a*": -1, "b*": 11, "C*": 11}, "sunlight_absorbed_by_an_opaque_piece_percent": 28, "daylight_through_a_10_nm_film_percent": 39, "width_of_hyperbolic_range_eV": 0.0, "absorption_of_a_small_sphere_in_water_um2_per_um3": {"400 to 700 nm": 33, "700 to 1350 nm": 3.6}, "mean_interband_ε2_from_800_to_2500_nm": 42}, "structure": {"cell": {"a": 4.16, "c": 11.144}, "sites": [["Ca", "2g", 0, 0.5, 0.2608], ["Mg", "1a", 0, 0, 0], ["Pt", "1b", 0.5, 0.5, 0], ["Pt", "2g", 0, 0.5, 0.6289], ["Al", "1c", 0.5, 0.5, 0.5], ["Al", "1d", 0, 0, 0.5], ["Al", "2g", 0, 0.5, 0.8528]], "relaxed_in": "r²SCAN", "starting_structure": "a calculated one from the Alexandria database"}, "ground_state": {"method": "r²SCAN", "program": "dft", "energy_above_hull_meV_per_atom": 82, "magnetic_order": "none"}, "notes_on_the_results": {"notes": ["The free electrons' plasma energy is 5.02 eV (5.7 across c and 3.3 along c). The plasmon is given for light polarised across c, where the crystal conducts best. With the transitions between bands, the lowest plasmon lies at 14.13 eV, where that polarisation's ε₁ rises through zero and ε₂, with the free electrons' part, is 0.88.", "Up to 8 eV, the mean ε₂ of the transitions between bands has a local peak of 7.8 at 4.2 eV. For light polarised across c, the ε₂ of the transitions between bands is already over 1 at 0.3 eV, the lowest energy that is looked at, so no onset is given. A clear window, in which it stays under 1 just above the plasmon, is looked for only where the plasmon lies under 5 eV.", "Between 0.5 and 5 eV, a small sphere of it in water absorbs with its most prominent peak at 3.02 eV, where its cross-section for each volume is 69 μm² per μm³ and ε is −2.6 + 3.6i. The sphere's plasmon needs ε₁ near −3.5 and a small ε₂.", "From 3.23 eV to 4.19 eV, ε₁ is negative for one polarisation and positive for another. But to count as hyperbolic it has to be larger in size than ε₂ in both, and no such range is 0.05 eV wide. Within that stretch it comes nearest at 3.96 eV, where ε is −0.92 + 6.0i across c and 2.5 + 9.3i along c."]}, "run_times": {"this_property": ["r²SCAN single point with independent-particle optics (10 atoms, 324 k-points, 162-point k-mesh for the optics, 134 bands, k·p interpolation between the k-points): 70 s on 4 vCPUs (AMD EPYC)."]}}